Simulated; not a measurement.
{"material": "amorphous Ni₈₂B₆P₆Si₆", "nominal_atomic_percent": {"B": 6.0, "Ni": 82.0, "P": 6.0, "Si": 6.0}, "how_its_cells_were_made": "The learned potential PET-MAD-S 1.6 cooled 6 melts of about 100 atoms (starting temperature 2400 to 2600 K) at 67 to 71 K/ps, with its pressure corrected to DFT's, to 45% of their starting temperature, and then to 300 K in a few ps. VASP, in r²SCAN at one k-point, with collinear spin from a ferromagnetic start, then relaxed each glass's atoms and volume at 0 K. So fast a quench leaves more disorder than a real glass has, and the composition may really crystallise or unmix.", "cell": "Number 5 of 6. One cell's values scatter about the glass's.", "atoms_in_the_cell": {"B": 6, "Ni": 82, "P": 6, "Si": 6}, "structure": {"method": "A learned potential's quench, relaxed in r²SCAN by VASP.", "cubic_cell_side_angstrom": 10.13, "positions_angstrom": {"B": [[6.24, 1.4, 7.78], [1.67, 3.7, 4.58], [5.84, 6.52, 9.3], [1.0, 4.53, 7.8], [4.06, 3.76, 7.09], [9.13, 2.28, 0.32]], "Ni": [[9.97, 0.54, 8.54], [8.73, 5.74, 4.21], [0.31, 4.43, 3.33], [3.02, 0.03, 0.59], [6.97, 8.59, 0.86], [5.22, 0.36, 4.29], [5.48, 7.19, 7.35], [8.07, 7.46, 2.66], [4.86, 2.08, 6.28], [7.38, 7.69, 8.82], [2.99, 7.04, 9.47], [9.3, 6.15, 9.08], [0.93, 9.46, 4.23], [5.09, 8.46, 9.4], [4.11, 5.7, 3.01], [8.52, 4.14, 10.02], [9.72, 5.77, 1.36], [7.02, 2.45, 0.95], [7.13, 3.05, 6.51], [8.43, 0.38, 0.35], [6.45, 4.34, 4.35], [1.93, 5.56, 1.96], [4.37, 5.37, 8.54], [7.3, 8.47, 6.56], [9.09, 9.61, 2.52], [1.34, 9.19, 7.11], [6.09, 4.63, 0.08], [8.0, 4.29, 2.31], [1.16, 9.04, 1.87], [7.61, 10.04, 8.25], [7.03, 2.09, 3.81], [2.64, 5.25, 6.83], [3.62, 3.97, 5.13], [0.42, 7.11, 3.17], [5.61, 3.25, 8.34], [1.23, 8.92, 9.56], [7.11, 5.34, 8.17], [7.26, 9.22, 4.21], [9.15, 4.19, 7.56], [4.19, 1.42, 8.88], [6.82, 0.36, 2.23], [1.05, 6.68, 7.87], [5.21, 9.86, 7.27], [3.12, 7.51, 7.17], [7.08, 0.78, 5.99], [5.18, 8.0, 3.28], [1.44, 3.0, 6.4], [2.62, 2.54, 0.55], [5.41, 3.84, 2.23], [0.61, 1.02, 0.78], [0.39, 5.03, 5.8], [0.4, 2.85, 8.97], [7.55, 6.29, 0.64], [2.79, 1.08, 6.99], [8.94, 2.0, 2.33], [9.25, 1.9, 6.7], [3.27, 9.75, 3.05], [6.05, 0.57, 9.94], [3.29, 9.26, 5.5], [2.13, 5.64, 4.36], [0.74, 2.11, 3.76], [4.15, 6.7, 5.23], [7.95, 2.21, 8.73], [8.93, 6.73, 6.62], [1.07, 7.4, 5.59], [2.81, 3.42, 2.87], [2.93, 1.51, 4.6], [5.43, 4.96, 6.4], [6.67, 6.77, 4.92], [3.14, 7.74, 1.63], [8.84, 3.33, 4.73], [0.39, 3.49, 1.22], [1.36, 5.05, 9.72], [8.97, 0.83, 4.42], [9.29, 9.6, 6.28], [2.74, 3.42, 8.46], [3.23, 9.39, 8.45], [3.67, 4.76, 0.64], [9.32, 8.12, 0.57], [9.49, 8.38, 8.26], [5.15, 6.75, 1.01], [4.56, 1.48, 1.98]], "P": [[2.16, 1.3, 2.33], [4.82, 2.87, 0.28], [5.42, 8.58, 5.45], [7.73, 5.04, 6.02], [1.17, 7.09, 0.61], [1.93, 1.14, 9.01]], "Si": [[4.88, 2.6, 4.0], [9.11, 8.03, 4.66], [4.94, 9.31, 1.45], [0.89, 0.91, 5.77], [2.6, 7.76, 3.82], [6.41, 5.93, 2.72]]}}, "density": {"method": "The volume that VASP's r²SCAN gave after the learned potential's quench.", "known_error": "Against 31 measured amorphous metals it was 3% high on average, and its root-mean-square error in a change was 9%.", "g_per_cm3": 8.36}}